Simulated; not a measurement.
{"material": "amorphous Si₅₉B₄₁ oxynitride with 25% N", "family": "silicate glasses and oxynitrides", "design": {"base": "Si", "second": "B", "second_percent": 41, "third": null, "third_percent": 0, "fourth": null, "fourth_percent": 0, "nitrogen": 25}, "nominal_atomic_percent": {"B": 15.8, "N": 15.37, "O": 46.1, "Si": 22.73}, "method": "One cell of this glass, which learned potentials quenched from the melt and DFT then relaxed. One cell's values scatter about the glass's. Springs kept the hot anions from pairing. So fast a quench leaves more disorder than a real glass has, and the composition may really crystallise or unmix. VASP then calculated the cells in r²SCAN+rVV10 at one k-point, without spin. A cell counts as relaxed if no force is over 0.15 eV/Å. A learned potential proposes how the ions follow a strain or a field, and directions in which it slides are pinned. That can leave one cell's modulus a fifth too high. The moduli are Voigt's averages, an upper bound. Neighbours are counted within 1.32 times the cation's usual distance to its three nearest anions, and their means are over the cations. The mean bond length averages each kind of bond's median. The formation energy is from the elements' crystals and molecules, whose runs had their own cutoff and k-meshes, with no correction. The electrons' responses are plain r²SCAN's. The spectrum is of independent electrons on a finer mesh, with the empty bands raised by HSE06's shift. Tauc's line is fitted where α is 30,000 to 200,000 per cm, and no gap is given where it ends well below the cells' lowest transitions. The index is at 633 nm, from ε∞ in a finite field, with that spectrum's dispersion.", "check_against_measurements": {"summary": "Against measurements on dense films and bulk glasses of oxides and oxynitrides, this method's mean error, and its root-mean-square error in a change, were: density 1% low and 5% (45 cases); Young's modulus 18% low and 21% (29 cases); index 1% high and 3% (34 cases); dielectric constant κ 3% low and 37% (76 cases); Tauc gap 13% low and 23% (31 cases, and 1 with no value). Over amorphous materials of all sorts, they were 1% high and 2% for 50 bond lengths, and 1% high and 13% for 53 coordination numbers. No formation energy or thermal conductivity was compared.", "properties": {"density": {"bar": "met", "least_change_taken_as_resolved": "12%"}, "Young's modulus": {"bar": "missed, with an error in a change of 21% (23% among films), against a bar of 11% and 64% for predicting no change", "least_change_taken_as_resolved": "26%"}, "refractive index": {"bar": "missed, with an error in a change of 4.1% among films, against a bar of 3.5% and 19% for predicting no change", "least_change_taken_as_resolved": "7%"}, "dielectric constant κ": {"bar": "missed, with an error in a change of 37% (45% among films), against a bar of 15% and 90% for predicting no change", "least_change_taken_as_resolved": "57%"}, "Tauc gap": {"bar": "missed, with an error in a change of 23%, against a bar of 9% and 39% for predicting no change", "least_change_taken_as_resolved": "26%"}, "mean bond length": {"bar": "missed, with an error in a change of 2.7% among films, against a bar of 2% and 22% for predicting no change", "least_change_taken_as_resolved": "4%"}, "mean coordination number": {"bar": "missed, with an error in a change of 13% (15% among films), against a bar of 10% and 69% for predicting no change", "least_change_taken_as_resolved": "17%"}}}, "caution": "Some of these results are doubtful; see the notes after them.", "atoms_in_the_cell": {"B": 15, "N": 15, "O": 46, "Si": 23}, "density_g_per_cm3": 2.197, "youngs_modulus_gpa": 76.385, "mean_coordination": 3.605, "mean_bond_length_angstrom": 1.576, "formation_energy_ev_per_atom": -2.276, "static_dielectric_constant": 4.158, "refractive_index": 1.56, "tauc_gap_ev": 5.792, "bulk_modulus_gpa": 51.747, "shear_modulus_gpa": 30.457, "electronic_dielectric_constant": 2.398, "hse06_gap_between_levels_at_gamma_ev": 6.073, "failures": [], "structure_from_the_learned_potential": {"cubic_cell_side_angstrom": 10.96, "positions_angstrom": {"B": [[6.621, 7.641, 2.62], [3.552, 6.8, 1.25], [9.877, 9.82, 1.827], [9.51, 4.212, 2.11], [0.537, 1.006, 4.87], [4.121, 3.297, 4.452], [1.954, 8.486, 2.124], [4.835, 3.791, 10.76], [0.895, 6.738, 0.812], [9.793, 3.441, 9.016], [7.512, 0.706, 4.629], [7.908, 2.024, 8.289], [2.949, 9.692, 4.159], [10.469, 5.462, 7.004], [3.333, 3.528, 6.554]], "N": [[8.664, 4.27, 3.336], [0.748, 7.666, 2.003], [2.038, 9.689, 2.959], [3.392, 3.516, 0.063], [3.668, 5.953, 2.465], [5.124, 3.859, 3.559], [0.288, 6.908, 10.44], [7.972, 10.486, 5.379], [1.603, 5.505, 0.99], [6.624, 9.936, 7.853], [7.424, 6.478, 5.31], [2.477, 9.139, 5.416], [6.617, 6.167, 2.776], [10.866, 10.64, 5.035], [8.692, 1.274, 3.998]], "O": [[0.402, 1.96, 5.812], [8.56, 2.888, 9.12], [8.553, 1.028, 7.635], [9.44, 9.1, 0.766], [9.937, 5.197, 1.29], [4.857, 0.193, 6.34], [6.578, 2.228, 8.104], [0.339, 4.604, 6.342], [4.822, 6.35, 4.792], [9.362, 6.745, 3.362], [10.928, 6.435, 7.828], [3.83, 6.272, 10.956], [5.727, 3.868, 0.819], [8.553, 6.702, 10.805], [2.269, 7.556, 8.236], [4.124, 10.373, 3.977], [3.901, 1.952, 4.613], [7.082, 2.276, 2.209], [2.255, 3.088, 7.237], [6.22, 8.384, 3.695], [8.971, 9.349, 7.732], [9.136, 5.253, 6.878], [2.065, 1.18, 1.305], [7.498, 8.862, 10.029], [7.479, 7.155, 7.972], [3.314, 4.068, 5.272], [0.116, 7.929, 4.784], [1.174, 1.222, 3.691], [2.344, 3.503, 2.582], [4.441, 1.894, 1.889], [7.054, 8.25, 1.507], [6.673, 4.791, 7.4], [9.237, 9.679, 3.039], [9.992, 4.607, 9.699], [3.058, 8.086, 1.363], [10.773, 2.898, 8.236], [5.257, 4.1, 9.511], [3.766, 9.501, 7.898], [6.255, 1.076, 4.356], [0.85, 9.289, 7.16], [2.025, 5.242, 9.246], [0.962, 5.631, 3.607], [10.897, 10.722, 1.679], [4.546, 3.338, 7.108], [9.673, 2.861, 1.824], [5.378, 8.422, 6.166]], "Si": [[8.485, 2.572, 2.941], [5.07, 5.575, 3.375], [2.438, 8.849, 7.237], [0.742, 9.24, 5.511], [1.322, 0.21, 2.396], [5.155, 9.754, 7.086], [2.137, 5.12, 2.58], [8.048, 5.829, 3.765], [2.704, 5.053, 10.698], [5.639, 2.952, 2.169], [2.992, 2.503, 1.435], [4.772, 0.625, 4.81], [9.341, 10.654, 4.332], [1.149, 6.596, 8.923], [8.051, 10.548, 7.074], [7.641, 8.682, 8.453], [0.685, 3.121, 6.889], [5.98, 7.459, 5.042], [0.014, 6.989, 3.455], [7.679, 5.946, 6.912], [8.166, 8.195, 0.352], [9.895, 5.821, 10.736], [5.776, 3.639, 8.064]]}}, "structure_relaxed_by_dft": {"cubic_cell_side_angstrom": 10.986, "positions_angstrom": {"B": [[6.646, 7.649, 2.617], [3.56, 6.801, 1.261], [9.921, 9.817, 1.836], [9.538, 4.231, 2.116], [0.538, 1.009, 4.883], [4.145, 3.311, 4.476], [1.954, 8.504, 2.135], [4.842, 3.8, 10.795], [0.9, 6.755, 0.824], [9.803, 3.455, 9.033], [7.535, 0.699, 4.624], [7.912, 2.033, 8.297], [2.968, 9.71, 4.163], [10.48, 5.476, 7.019], [3.326, 3.548, 6.569]], "N": [[8.695, 4.279, 3.352], [0.74, 7.694, 2.007], [2.053, 9.71, 2.966], [3.398, 3.527, 0.076], [3.687, 5.953, 2.473], [5.151, 3.871, 3.585], [0.292, 6.919, 10.471], [7.999, 10.514, 5.387], [1.612, 5.525, 1.003], [6.639, 9.95, 7.872], [7.442, 6.497, 5.329], [2.486, 9.14, 5.415], [6.641, 6.176, 2.788], [10.899, 10.665, 5.055], [8.722, 1.266, 3.986]], "O": [[0.389, 1.985, 5.8], [8.572, 2.89, 9.135], [8.546, 1.025, 7.641], [9.464, 9.097, 0.78], [9.966, 5.221, 1.302], [4.884, 0.196, 6.355], [6.584, 2.253, 8.099], [0.306, 4.621, 6.326], [4.839, 6.375, 4.798], [9.389, 6.752, 3.381], [10.961, 6.431, 7.852], [3.836, 6.271, 0.003], [5.732, 3.883, 0.835], [8.575, 6.712, 10.823], [2.27, 7.564, 8.244], [4.133, 10.414, 3.993], [3.924, 1.966, 4.644], [7.101, 2.298, 2.226], [2.235, 3.11, 7.235], [6.253, 8.396, 3.698], [8.987, 9.363, 7.734], [9.141, 5.271, 6.924], [2.067, 1.193, 1.314], [7.539, 8.884, 10.045], [7.483, 7.173, 7.993], [3.327, 4.086, 5.282], [0.114, 7.95, 4.794], [1.179, 1.207, 3.698], [2.351, 3.514, 2.598], [4.451, 1.912, 1.912], [7.064, 8.253, 1.493], [6.663, 4.815, 7.414], [9.282, 9.694, 3.054], [10.002, 4.611, 9.735], [3.061, 8.083, 1.393], [10.779, 2.936, 8.229], [5.268, 4.102, 9.544], [3.772, 9.518, 7.9], [6.277, 1.079, 4.368], [0.869, 9.317, 7.168], [2.026, 5.255, 9.275], [0.964, 5.651, 3.612], [10.938, 10.726, 1.678], [4.531, 3.367, 7.142], [9.7, 2.874, 1.824], [5.395, 8.457, 6.166]], "Si": [[8.515, 2.578, 2.946], [5.087, 5.587, 3.384], [2.452, 8.852, 7.239], [0.751, 9.26, 5.518], [1.336, 0.202, 2.397], [5.17, 9.78, 7.102], [2.148, 5.135, 2.592], [8.07, 5.842, 3.781], [2.702, 5.06, 10.729], [5.655, 2.969, 2.187], [2.999, 2.515, 1.448], [4.792, 0.635, 4.824], [9.374, 10.676, 4.347], [1.148, 6.614, 8.953], [8.061, 10.565, 7.082], [7.659, 8.7, 8.469], [0.666, 3.143, 6.88], [6.0, 7.482, 5.053], [0.016, 7.012, 3.46], [7.684, 5.961, 6.932], [8.187, 8.205, 0.347], [9.921, 5.832, 10.765], [5.773, 3.66, 8.085]]}}, "notes_on_the_results": {"known_limit": "Over the 6 cells of amorphous Si₅₉B₄₁ oxynitride with 25% N, 5 of the 95 B atoms have only two neighbours. The learned potential's fast quench often leaves such atoms, so boron's coordination here, and the properties that depend on it, needn't be a real glass's."}, "run_times": ["melt and quench on the learned potential PET-MAD-S 1.6 (with VASP's single points, to correct its pressure), 6 runs (99 to 101 atoms): 5,988 to 7,618 s each on 4 vCPUs (AMD EPYC).", "r²SCAN+rVV10 relaxation in VASP, 6 runs (99 to 101 atoms): 226 to 662 s each on 16 vCPUs (AMD EPYC, Intel Xeon).", "r²SCAN response to a field in VASP, 4 runs (99 to 101 atoms): 900 to 1,490 s each on 16 vCPUs (AMD EPYC, Intel Xeon).", "r²SCAN+rVV10 force constants in VASP, 4 runs (99 to 101 atoms): 428 to 605 s each on 16 vCPUs (AMD EPYC).", "r²SCAN+rVV10 elastic constants in VASP, 6 runs (99 to 101 atoms): 722 to 1,434 s each on 16 vCPUs (AMD EPYC, Intel Xeon).", "HSE06 levels in VASP, 4 runs (99 to 101 atoms): 100 to 128 s each on 16 vCPUs (AMD EPYC).", "r²SCAN optical spectrum in VASP, 4 runs (99 to 101 atoms): 580 to 818 s each on 16 vCPUs (AMD EPYC).", "r²SCAN response to a field in VASP (again, by damped steps, as the Born charges had missed their sum rule), 2 runs (99 to 101 atoms): 1,907 to 2,014 s each on 16 vCPUs (AMD EPYC)."]}